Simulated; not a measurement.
{"formula": "NbCo2", "space_group": "Fd-3m", "property": "relaxed structure and ground state", "method": {"name": "r²SCAN+D3", "program": "dft", "in_general": "The crystal is relaxed with density functional theory in a plane-wave PAW code, using r²SCAN+D3, with spin. That is r²SCAN, a meta-GGA functional, with the D3(BJ) correction for dispersion forces. DFT starts from a learned potential's guess (PET-MAD or PET-OMat) where that lies near the starting structure, and from the starting structure too where the guess goes far. A few collinear magnetic orders are tried wherever a moment survives, and the relaxation keeps the starting symmetry unless such an order lowers it. All this is at 0 K, for perfectly ordered crystals, without zero-point energy, spin–orbit coupling or a Hubbard U. D3 adds an attraction between pairs of atoms, whose strength goes by their elements and their numbers of neighbours. It is used with Becke–Johnson damping and without its three-body term. D4 has one, but its pair terms differ too, since they depend on charges and have other fitted numbers. In the binding between layers, chains or molecules, that difference outweighed the triples in about half of 38 crystals that we compared. For some elements the pairs' strength can change abruptly with the number of neighbours, which put steps of up to 75 meV per atom in the energies of their measured crystals as we scaled the cells. Such steps turned up with Cr, Mn, Fe, Co, Ni, Ge, Mo, Tc, Ru, Pd, In, Sn, W, Re, Tl and Pb, though seldom with some of them.", "caveats": ["In our tests, without D3, r²SCAN made most magnetic metals' net moments too large, a few by over half. A weak moment can be several times too large, and even a large one may not be real.", "r²SCAN puts the magnetic metals Cr, Fe and Co too low in energy beside many of their compounds, so one that has been made can seem unstable, most of all where that element is among its competing phases. In our tests, the formation energies of CoSb, Co₂P, Zr₂Co, HfCo₂, FeGe, FeSi and Cr₃Si lay about 0.1 to 0.2 eV per atom above measured ones, but those of Pt's alloys with Cr or Fe (CrPt₃, FePt, FePt₃ and Fe₃Pt) lay about as far below."]}, "notes": ["r²SCAN puts the magnetic metals Cr, Fe and Co too low in energy beside many of their compounds, so one that has been made can seem unstable, most of all where that element is among its competing phases. In our tests, the formation energies of CoSb, Co₂P, Zr₂Co, HfCo₂, FeGe, FeSi and Cr₃Si lay about 0.1 to 0.2 eV per atom above measured ones, but those of Pt's alloys with Cr or Fe (CrPt₃, FePt, FePt₃ and Fe₃Pt) lay about as far below.", "In our tests, without D3, r²SCAN made most magnetic metals' net moments too large, a few by over half. A weak moment can be several times too large, and even a large one may not be real.", "The dispersion term of r²SCAN+D3 can change abruptly with an atom's number of neighbours. As we scaled measured crystals' cells, this put steps of up to 15 meV per atom in the energies of some with Co. We didn't check this crystal or its elements' references for such a step. One could make its cell and energy wrong."], "structure": {"origin_choice": 2, "cell": {"a": 6.745}, "sites": [["Nb", "8a", 0.125, 0.125, 0.125], ["Co", "16d", 0.5, 0.5, 0.5]], "relaxed_in": "r²SCAN+D3", "starting_structure": "a measured one from the Crystallography Open Database", "before_relaxation": {"space_group": "Fd-3m", "origin_choice": 2, "cell": {"a": 6.774}, "sites": [["Nb", "8a", 0.125, 0.125, 0.125], ["Co", "16d", 0.5, 0.5, 0.5]]}}, "values": {"volume_Å3_per_atom": 12.79, "density_g_per_cm3": 9.12, "formation_energy_eV_per_atom": -0.074, "band_gap_eV": 0.0, "magnetic_order": "ferromagnetic", "net_spin_moment_μB_per_formula_unit": 3.3, "largest_atomic_spin_moment_μB": 1.58}, "measured": ["Measured at an unlisted temperature: a = 6.774 Å (Pargeter and Hume-Rothery, Journal of the Less-Common Metals 12, 366, 1967; COD 1525052). The relaxed volume is 1.3% smaller."], "notes_on_the_results": {"notes": ["Relaxed NbCo₂: space group Fd-3m, 6 atoms in the primitive cell, 12.79 Å³ per atom, 9.12 g/cm³", "Neighbours: Nb has 12 Co at 2.80 Å and 4 Nb at 2.92 Å. Co has 6 Co at 2.38 Å and 6 Nb at 2.80 Å [icosahedron].", "Formation energy: −0.074 eV per atom, from bcc Nb (space group Im-3m) and ferromagnetic fcc Co (space group Fm-3m; r²SCAN+D3 puts this form 24 meV per atom lower than hcp Co).", "Magnetism: ferromagnetic, with a net moment of 3.30 μB per formula unit (μ₀M = 1.001 T). The moments within atomic spheres, whose radii are about 0.4 of each atom's shortest bond and so grow with it, are Nb 0.29, Co 1.58 μB.", "This is the lowest state found from six collinear starts. On the structure relaxed from parallel spins, rougher runs with fewer k-points give the states these energies in meV per Co, by the share of Co–Co pairs that are opposed: parallel, 0; 1/4 at 2.38 Å and half at 4.13 Å, +84; 2/3 at 2.38 Å and 2/3 at 4.13 Å (1.2 μB on Co), +105; 2/3 at 2.38 Å and 1/3 at 4.13 Å, +105. With each relaxed and with the full k-points, the best other state lies 66 meV per Co higher. The list leaves out further states, from +114 up.", "Band gap (r²SCAN+D3): none, so it is a metal. The density of states at the Fermi level, averaged over about 0.1 eV, is 0.66 per eV per atom. Its spin polarisation is 9%, in favour of the majority spin."]}, "run_times": {"this_calculation": ["r²SCAN+D3 single point, 10 runs: from 3 s (6 atoms, 432 k-points, light settings) to 26 s (6 atoms, 432 k-points, spin-polarised, light settings) on 4 vCPUs (AMD EPYC), summing to 2.5 min.", "r²SCAN+D3 single point (12 atoms, 784 k-points, spin-polarised): 18 s on 16 vCPUs (AMD EPYC).", "r²SCAN+D3 relaxation (6 atoms, 8×8×8 k-mesh, spin-polarised, 5 steps): 28 s on 4 vCPUs (AMD EPYC).", "r²SCAN+D3 relaxation, 2 runs (spin-polarised): 10 s (6 atoms, 8×8×8 k-mesh, 7 steps) and 25 s (12 atoms, 256 k-points, 6 steps) on 16 vCPUs (AMD EPYC).", "r²SCAN+D3 single point with band energies (6 atoms, 11×11×11 k-mesh, bands at 108 k-points, spin-polarised): 23 s on 4 vCPUs (AMD EPYC).", "s-dftd3, D3 dispersion energies at several volumes (6 atoms): 1 s on 4 vCPUs (AMD EPYC).", "Together these used 27 vCPU-minutes."]}}